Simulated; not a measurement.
{"formula": "GeP2", "space_group": "Pa-3", "property": "orbital make-up of the electronic states", "method": {"name": "r²SCAN, with Löwdin's projections of the states", "program": "our DFT code", "known_error": "In our tests on 61 crystals, our DFT code and VASP agreed within 0.05 eV on a centre and 1 point on a share nine times in ten, but another choice of orbitals often changes a share by 10 to 60% of itself, and typically moves a centre by 0.1 eV, or by 0.3 for an early metal's d and 0.7 for a metal's p."}, "notes": ["Our DFT code projects the states on free atoms' orbitals, made orthogonal by Löwdin's method, and our own script averages over energy, so counts and shares are approximate.", "A shell's centre is the mean energy of the middle 80% of its filled states, over all its element's atoms, and its marks are the means around their 10% and 90% points. Its count includes its share of the bonds, so a formally empty shell has one too.", "Energies are from the Fermi level, and states are counted down to −17 eV. A shell may have gaps between its marks, so its centre is a mean and needn't be a level. Weight in a distant band can pull a mark far out, and the centre too.", "Densities of states are of both spins, and are converged to about 5%, except beside narrow peaks and in dips. Those at the Fermi level are averaged over about 0.1 eV, so beside a steep edge they take in its tail.", "The rest of the states lies in shells that aren't named, such as most elements' outer s, or in no orbital, as between the atoms."], "structure": {"cell": {"a": 5.967}, "sites": [["Ge", "4a", 0, 0, 0], ["P", "8c", 0.3974, 0.3974, 0.3974]], "relaxed_in": "r²SCAN", "starting_structure": "a calculated one from the Alexandria database"}, "values": {"filled_shells": {"Ge 4s": {"electrons_per_atom": 1.4, "centre_eV": -9.21, "lower_mark_eV": -13.4, "upper_mark_eV": -3.0}, "Ge 4p": {"electrons_per_atom": 2.4, "centre_eV": -5.49, "lower_mark_eV": null, "upper_mark_eV": -2.1}, "P 3p": {"electrons_per_atom": 3.5, "centre_eV": -4.05, "lower_mark_eV": -9.7, "upper_mark_eV": -1.0}}, "states_at_the_fermi_level_per_eV_per_atom": 0.22, "mean_states_per_eV_per_atom_in_ranges_from_the_fermi_level": {"−1.5 to 0 eV": 0.3, "−0.3 to 0 eV": 0.24, "0 to 0.3 eV": 0.23, "0 to 1.5 eV": 0.26}, "shares_at_the_fermi_level_percent": {"P 3p": 71, "Ge 4s": 15, "Ge 4p": 7, "the rest": 8}, "states_at_the_fermi_level_per_eV_per_atom_of_its_element": {"Ge 4s": 0.095, "Ge 4p": 0.045, "P 3p": 0.23}}, "ground_state": {"method": "r²SCAN", "program": "our DFT code", "energy_above_hull_meV_per_atom": 94, "magnetic_order": "none"}, "notes_on_the_results": {"notes": ["Part of Ge 4p lies far down, among the s bands, which pull its lower mark down to −12.1 eV, so that isn't given as a value.", "Within 1.5 eV of the Fermi level the density of states, per eV and atom and averaged over about 0.1 eV, is highest (0.47) at the lower end of that range. Within 1.5 eV of the Fermi level it is lowest (0.22) at the Fermi level.", "The remaining notes are on the crystal's structure and ground state.", "Another structure of this formula, one built by analogy with a form of SiP₂, in space group Pbam, whose strongest bonds, judged by their lengths, form layers, lies 93 meV per atom below the crystal."]}, "run_times": {"this_property": ["Our DFT code, r²SCAN single point with density of states (12 atoms, 6×6×6 k-mesh, 11×11×11 k-mesh for the density of states): 8 s on 16 vCPUs (Intel Xeon)."]}}